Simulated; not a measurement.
{"formula": "Ba3LaInS6", "space_group": "R-3c", "property": "refractive index and optical absorption", "method": {"name": "r²SCAN+rVV10 by independent particles, moved to HSE06's gap, without excitons, local fields, phonons or spin–orbit coupling", "program": "dft", "known_error": "In our tests on 54 crystals with direct gaps over 1.2 eV, it missed the refractive index measured below the gap by 3% on average, while Abbe numbers were about a quarter too high, and absorption near the edge was often only half the measured."}, "notes": ["r²SCAN+rVV10 misplaces the f levels of La, so the transitions from or to them are unreliable.", "The onsets share the error of HSE06's gap. In our tests on 150 semiconductors to which it gave 1 to 4 eV, HSE06 missed the measured gap by 0.3 eV on average, and was up to about 1 eV too narrow in ionic ones.", "The remaining notes are on the crystal's structure and ground state.", "The gap in r²SCAN+rVV10 is typically 20 to 30% too narrow, by our tests."], "values": {"refractive_index_at_long_wavelengths": 2.33, "electronic_permittivity": 5.45, "refractive_index_at_589_nm": 2.46, "refractive_index_at_589_nm_by_polarisation": {"across c": 2.43, "along c": 2.51}, "birefringence_at_long_wavelengths": 0.067, "birefringence_at_589_nm": 0.081, "abbe_number": 14, "onset_of_direct_absorption_at_1_per_μm_eV": 3.51, "onset_above_band_gap_eV": 0.18, "onset_of_direct_absorption_at_10_per_μm_eV": 3.79, "direct_absorption_at_589_nm_per_μm": 0, "efficiency_of_an_ideal_solar_cell_0.5_μm_thick_by_direct_absorption_percent": 1.3}, "structure": {"cell": {"a": 12.141, "c": 14.146}, "sites": [["Ba", "18e", 0.3788, 0, 0.25], ["La", "6a", 0, 0, 0.25], ["In", "6b", 0, 0, 0], ["S", "36f", 0.0274, 0.1869, 0.388]], "relaxed_in": "r²SCAN+rVV10", "starting_structure": "a guess, made by putting other elements into another crystal's structure, and relaxing or resizing it with learned potentials"}, "ground_state": {"method": "r²SCAN+rVV10", "program": "dft", "energy_above_hull_meV_per_atom": 0, "magnetic_order": "none"}, "notes_on_the_results": {"notes": ["Every transition is moved up by 0.58 eV, which makes the least direct gap 3.39 eV, as in HSE06. The band gap in HSE06 is 3.33 eV, and without phonons nothing is absorbed between the two.", "The transition across r²SCAN+rVV10's least direct gap, at Γ, is allowed: its Kane energy 2|p|²/m is 1.27 eV, as a mean over polarisations (0.00 across c and 3.8 along c).", "Some polarisation reaches 1 per μm at 3.41 eV, and at 3.54 eV all of them do, a spread of 0.13 eV. By axis, it is first reached at 3.54 eV across c and 3.41 eV along c.", "Up to 10 eV, the mean ε₂, smoothed, has peaks of 4.5 at 4.1 eV, 6.2 at 5.0 eV and 11 at 6.4 eV."]}, "run_times": {"this_property": ["HSE06 single point with band energies (22 atoms, 3×3×3 k-mesh, bands at 3 k-points): 39 s on 16 vCPUs (AMD EPYC).", "r²SCAN+rVV10 single point with independent-particle optics, 2 runs (22 atoms, 32 k-points): 50 s (1 k-point for the optics, 100 empty bands) and 21 min (162 empty bands) on 4 vCPUs (AMD EPYC).", "Together these used 99 vCPU-minutes."]}}